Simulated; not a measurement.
{"formula": "ScPt7P2", "space_group": "I4/mmm", "property": "optical response and colour of a metal", "method": {"name": "r²SCAN", "program": "dft", "known_error": "In our tests on 21 metals, its reflectance near 633 nm missed the measured one by 4 percentage points in the median, but by 19 to 28 in copper, TiN and AuAl₂, and in an earlier test by 38 in VN."}, "notes": ["The spectrum is that of independent particles, without local fields or spin–orbit coupling. The free electrons' damping isn't calculated, but taken as 0.1 eV. The transitions between bands are smeared by 0.1 eV, and their lifetimes, which would smooth peaks and dips, are left out.", "A reflectance is a flat surface's at normal incidence, and the colour is that of its mirror reflection in daylight. They and ε are means over polarisations. The film is free-standing and has that mean ε, and the sunlight is AM1.5G. The sphere is far smaller than the wavelength, and a value for a range is a mean over photon energy. The dip is the lowest clear local minimum from 390 to 750 nm, and its place is only rough.", "The lowest plasmon is taken as the first energy at which ε₁ rises through zero with an ε₂ under 2, or under 5 if that zero is sharp. The strongest peak of energy loss can lie far higher. Over 8 eV ε₁ often grazes zero, so the plasmon can be many eV wide, and another zero could have counted. Its energy hasn't been tested against measurement."], "structure": {"cell": {"a": 3.941, "c": 20.025}, "sites": [["Sc", "2a", 0, 0, 0], ["Pt", "2b", 0, 0, 0.5], ["Pt", "4d", 0, 0.5, 0.25], ["Pt", "8g", 0, 0.5, 0.1029], ["P", "4e", 0, 0, 0.3274]], "relaxed_in": "r²SCAN", "starting_structure": "a calculated one from the Alexandria database"}, "values": {"unscreened_plasma_energy_of_free_electrons_eV": 4.41, "least_unscreened_plasma_energy_over_polarisations_eV": 4.28, "polarisation_of_plasmon_and_onset": "none, as they are those of the mean ε", "lowest_plasmon_eV": 16.6, "interband_onset_eV": null, "reflectance_percent": {"450 nm": 56, "550 nm": 56, "633 nm": 55, "650 nm": 54}, "permittivity_at_633_nm": {"ε1": 6.5, "ε2": 27}, "dip_in_reflectance": {"wavelength_nm": 490, "reflectance_percent": 50}, "interband_ε2": {"0.5 eV": 30, "0.75 eV": 22, "1 eV": 23, "1.25 eV": 28, "1.5 eV": 29, "2 eV": 27, "3 eV": 18, "5 eV": 10}, "colour_CIELAB": {"L*": 79, "a*": 2, "b*": 0, "C*": 2}, "sunlight_absorbed_by_an_opaque_piece_percent": 44, "daylight_through_a_10_nm_film_percent": 19, "width_of_hyperbolic_range_eV": 0.0, "absorption_of_a_small_sphere_in_water_um2_per_um3": {"400 to 700 nm": 11, "700 to 1350 nm": 4.6}, "mean_interband_ε2_from_800_to_2500_nm": 26}, "ground_state": {"method": "r²SCAN", "program": "dft", "energy_above_hull_meV_per_atom": 61, "magnetic_order": "none"}, "notes_on_the_results": {"notes": ["The free electrons' plasma energy is 4.41 eV (4.3 across c and 4.7 along c). The mean ε₁ first rises through zero at 0.86 eV, but with an ε₂ of 25 that is too damped to count as a plasmon. The lowest zero that is sharp, or has little loss, is the plasmon at 16.60 eV.", "Up to 8 eV, the mean ε₂ of the transitions between bands has a local peak of 28 at 1.4 eV. It is already over 1 at 0.3 eV, the lowest energy that is looked at, so no onset is given. A clear window, in which it stays under 1 just above the plasmon, is looked for only where the plasmon lies under 5 eV.", "At 633 nm, by axis, ε is 10 + 23i across c and −1.5 + 36i along c. Depending on the polarisation, it reflects 51% across c and 63% along c, a contrast of 12 points.", "The absorption of a small sphere of it in water has no strong, clear peak between 0.5 and 5 eV, but rises to 48 μm² per μm³ by 5 eV. The sphere's plasmon needs ε₁ near −3.5 and a small ε₂.", "From 1.94 eV to 2.88 eV, ε₁ is negative for one polarisation and positive for another, and that is the widest of several such stretches. But to count as hyperbolic it has to be larger in size than ε₂ in both, and no such range is 0.05 eV wide. Within that stretch it comes nearest at 2.12 eV, where ε is 8.2 + 25i across c and −8.8 + 26i along c."]}, "run_times": {"this_property": ["r²SCAN single point with independent-particle optics (10 atoms, 512 k-points, 162 bands, k·p interpolation between the k-points): 2.4 min on 4 vCPUs (Intel Xeon)."]}}